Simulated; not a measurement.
{"formula": "ThNi2", "space_group": "P6/mmm", "property": "Bader charges", "method": {"name": "r²SCAN, with Bader's analysis of the density", "program": "our DFT code", "known_error": "In our tests on over 100 crystals, our DFT code's and VASP's mean charges of an element differed by 0.01 e in the median, and by about 0.3 e at most, in perchlorates, where our DFT code's match a calculation with all the electrons."}, "notes": ["A Bader charge is not an oxidation state: in a salt it's usually smaller, and in an alloy it also counts how the atoms share the space.", "Our own script averages the atoms' charges, and gives any maximum of the density on a bond between two like atoms of a non-metal or metalloid to those atoms.", "Electrons between the atoms, as in an electride, count as an atom's unless the density has a maximum there.", "The values leave out spin–orbit coupling.", "The remaining notes are on the crystal's structure and ground state.", "A real form can lie above another if it is made at high pressure or temperature. DFT can also misrank two forms, as r²SCAN puts rutile above anatase, and hcp Co above bcc."], "structure": {"cell": {"a": 4.073, "c": 3.783}, "sites": [["Th", "1a", 0, 0, 0], ["Ni", "2d", "1/3", "2/3", 0.5]], "relaxed_in": "r²SCAN", "starting_structure": "a measured one from the Crystallography Open Database"}, "values": {"mean_charges_e": {"Th": 1.63, "Ni": -0.82}, "mean_basin_volumes_Å3": {"Th": 22.0, "Ni": 16.2}}, "ground_state": {"method": "r²SCAN", "program": "our DFT code", "energy_above_hull_meV_per_atom": 36, "magnetic_order": "none"}, "notes_on_the_results": {"notes": ["The remaining notes are on the crystal's structure and ground state.", "The crystal lies 36 meV per atom above another structure of this formula, one built by analogy with a form of ThPt₂, in space group I4/mmm."]}, "run_times": {"this_property": ["Our DFT code, r²SCAN single point with Bader charges (3 atoms, 4,608 k-points): 19 s on 4 vCPUs (AMD EPYC)."]}}